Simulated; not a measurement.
{"formula": "TiO2", "space_group": "P4_2/mnm", "property": "the elastic constants, and the bulk, shear and Young's moduli", "method": {"name": "small strains, starting from the crystal as relaxed in LAK", "program": "VASP 6.6.1", "run_in": "LAK", "as_run": ["VASP strained the relaxed crystal, in LAK."], "in_general": "The cell is strained slightly along each independent direction, its atoms are relaxed, and the elastic constants are read from the stresses, in the ground state's own method and magnetic order. The moduli are Hill's means for a dense polycrystal at 0 K. They say how a perfect crystal gives at first, and nothing of when it yields or breaks. Our DFT code, VASP or ABINIT gives the forces and stresses, and our own scripts fit the constants to them. Outside our DFT code they also relax the atoms, and they correct VASP's stress for its cutoff."}, "notes": ["VASP strained the relaxed crystal, in LAK."], "caution": "Some of these results are doubtful; see the notes after them.", "structure": {"cell": {"a": 4.626, "c": 2.976}, "sites": [["Ti", "2a", 0, 0, 0], ["O", "4f", 0.3052, 0.3052, 0]], "relaxed_in": "LAK", "starting_structure": "a measured one from the Crystallography Open Database"}, "values": {"bulk_modulus_in_GPa": 228, "shear_modulus_in_GPa": 112, "Young's_modulus_in_GPa": 289}, "notes_on_the_results": {"notes": ["Elastic constants in GPa (atoms relaxed under strains of about 1%, x along a and y in the plane of a and b): C₁₁ = 275, C₁₂ = 201, C₁₃ = 159, C₃₃ = 509, C₄₄ = 126, C₆₆ = 230.", "A polycrystal, by Hill's mean: bulk modulus 228 GPa, shear modulus 112 GPa, Young's modulus 289 GPa, Poisson's ratio 0.29. The crystal is so anisotropic that the mean is only a rough guide, since Reuss's and Voigt's bounds put the shear modulus between 91.8 and 132 GPa."]}, "run_times": {"this_calculation": ["The learned potential PET-OMat, finite-difference Hessian to precondition DFT's relaxation, 5 runs (6 atoms): 8 to 10 s each on 4 vCPUs (AMD EPYC), summing to 44 s.", "VASP, LAK relaxation in a fixed cell for the elastic constants, 2 runs (6 atoms, 300 k-points, 3 steps): 82 s to 1.8 min each on 16 vCPUs.", "VASP, LAK relaxation in a fixed cell for the elastic constants, 3 runs (6 atoms, 300 k-points, 2 steps): 2.5 to 2.6 min each on 4 vCPUs (AMD EPYC), summing to 7.5 min.", "Together these used 84 vCPU-minutes."]}}